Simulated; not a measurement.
{"formula": "Cs3Cu2I5", "space_group": "Pnma", "property": "the band gap in LAK, TASK, mTASK or HLE17, semilocal stand-ins for a hybrid", "method": {"name": "a meta-GGA made for gaps, starting from the crystal as relaxed in r²SCAN+rVV10", "program": "VASP 6.6.1", "settings": {"functional": "LAK"}, "run_in": "LAK", "in_general": "Each meta-GGA is self-consistent on the ground state's structure and magnetic order, without spin–orbit coupling. Against measured gaps, our mean signed errors for s–p semiconductors and for insulators over 4.5 eV were: TASK +0.1 and −0.5 eV, mTASK +0.4 and +0.5, LAK −0.2 and −2.4, HLE17 −0.3 and −1.7, and r²SCAN −0.6 and −2.5. All were low for oxides with empty d shells, and TASK averaged −0.7 in oxides and fluorides. VASP gives the levels, and our own scripts find the band edges. Any check in GPAW calls Libxc through a wrapper of our own for LAK and HLE17, and makes some of its PAW files afresh."}, "structure": {"cell": {"a": 10.089, "b": 11.576, "c": 14.145}, "sites": [["Cs", "4c", 0.0887, 0.25, 0.0505], ["Cs", "8d", 0.0521, 0.5107, 0.3224], ["Cu", "4c", 0.2118, 0.25, 0.4548], ["Cu", "4c", 0.2409, 0.25, 0.6268], ["I", "4c", 0.1593, 0.25, 0.7938], ["I", "4c", 0.2957, 0.25, 0.2841], ["I", "4c", 0.4615, 0.25, 0.0116], ["I", "8d", 0.1938, 0.5589, 0.0497]], "relaxed_in": "r²SCAN+rVV10", "starting_structure": "a measured one from the Crystallography Open Database"}, "values": {"band_gap_in_LAK_in_eV": 2.99, "excess_of_the_least_direct_gap_over_the_band_gap_in_LAK_in_eV": 0}, "notes_on_the_results": {"notes": ["Band gap in LAK, by VASP, on the structure that r²SCAN+rVV10 gave: 2.99 eV, direct, at Γ.", "Band gap in r²SCAN+rVV10 itself, by our DFT code in the ground state: 2.95 eV, direct, at Γ."]}, "run_times": {"this_calculation": ["VASP, LAK ground state and band-edge search (40 atoms, 8 k-points): 1.7 h on 16 vCPUs (AMD EPYC)."]}}